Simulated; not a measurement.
{"formula": "BaZnOS", "space_group": "P3m1", "property": "effective masses", "method": {"name": "r²SCAN without spin–orbit coupling or phonons, as the bare bands' conductivity masses, averaged over each edge's carriers at 300 K", "program": "The DFT code and BoltzTraP2 26.3.1", "known_error": "In our tests against HSE06 with spin–orbit coupling, r²SCAN's mean masses were 8% off for the electrons of 12 semiconductors and 13% off for the holes of nine, which were mostly too light."}, "notes": ["A carrier's mass is the harmonic mean over directions.", "The distance to the next band is the least at one k-point, among the states within 0.1 eV of the edge.", "The remaining notes are on the crystal's structure and ground state.", "The gap in r²SCAN is typically 20 to 30% too narrow, by our tests."], "structure": {"cell": {"a": 4.025, "c": 6.111}, "sites": [["Ba", "1a", 0, 0, 0], ["Zn", "1b", "1/3", "2/3", 0.4648], ["O", "1b", "1/3", "2/3", 0.1555], ["S", "1c", "2/3", "1/3", 0.5975]], "relaxed_in": "r²SCAN", "starting_structure": "a calculated one from the Alexandria database"}, "values": {"electron_mass_mₑ": 0.28, "electron_masses_by_direction_mₑ": {"in the ab plane": 0.22, "along c": 0.66}, "electron_density_of_states_mass_mₑ": 0.31, "effective_density_of_conduction_states_at_300_K_per_cm3": 4.3e+18, "conduction_bottom_at": "Γ", "distance_to_the_next_conduction_band_eV": 1.8, "hole_mass_mₑ": 1.1, "hole_masses_by_direction_mₑ": {"in the ab plane": 1.2, "along c": 0.93}, "hole_density_of_states_mass_mₑ": 1.7, "effective_density_of_valence_states_at_300_K_per_cm3": 5.5e+19, "valence_top_at": "K", "distance_to_the_next_valence_band_eV": 0.44}, "ground_state": {"method": "r²SCAN", "program": "dft", "energy_above_hull_meV_per_atom": 92, "magnetic_order": "none"}, "notes_on_the_results": {"notes": ["The remaining notes are on the crystal's structure and ground state.", "The crystal lies 92 meV per atom above another structure of this formula, a measured one (COD 4310117) in space group Cmcm."]}, "run_times": {"this_property": ["r²SCAN single point with band energies, 5 runs (4 atoms, 144 k-points): from 9 s (bands at 94 k-points) to 16 s (bands at 320 k-points) on 4 vCPUs (AMD EPYC), summing to 58 s.", "BoltzTraP2, band interpolation and Boltzmann transport (4 atoms, 4 bands, 426 irreducible k-points): 15 s on 4 vCPUs (AMD EPYC).", "Together these used 4.9 vCPU-minutes."]}}